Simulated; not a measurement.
{"formula": "SnGeO4", "space_group": "Cmmm", "property": "point defect", "of": {"defect": "N on O's site", "site": ["O", "4h", 0.2084, 0, 0.5]}, "method": {"name": "r²SCAN supercell at one k-point, searched from several starting structures in PBEsol, corrected for its size, and set against HSE06's band edges", "program": "VASP 6.6.1, with our DFT code for the band edges and the permittivity, and pydefect 0.10.1 for the correction", "known_error": "Twenty-four acceptors' levels were 0.26 eV from measured ones on average, and mostly too deep; formation energies were 0.5 eV off for Schottky and Frenkel pairs, nearly all in halides, and a like calculation of neutral oxygen vacancies was 0.8 eV off."}, "notes": ["The remaining notes are on the crystal's structure and ground state.", "The gap of an oxide of Zn, Cd, In or tetravalent Sn in r²SCAN is often half the real one."], "caution": "Some of these results are doubtful; see the notes after them.", "structure": {"cell": {"a": 6.428, "b": 6.545, "c": 3.043}, "sites": [["Sn", "2a", 0, 0, 0], ["Ge", "2c", 0.5, 0, 0.5], ["O", "4h", 0.2084, 0, 0.5], ["O", "4i", 0, 0.3166, 0]], "relaxed_in": "r²SCAN", "starting_structure": "a calculated one from the Open Quantum Materials Database"}, "values": {"host_band_gap_eV": 2.97, "stable_charges": [0, -1], "further_charges_may_be_stable": true, "transition_levels": [{"charges": "0/-1", "above_valence_band_eV": 2.29, "below_conduction_band_eV": 0.68}], "formation_energy_with_fermi_level_at_valence_band_top_eV": {"0": 2.77, "-1": 5.06}, "formation_energy_with_fermi_level_in_mid_gap_eV": 2.77, "growth_for_these_energies": {"favours_the_defect": "most", "chemical_potentials_from_elements_at_0_K_eV": {"N": -1.03, "O": -2.73}, "in_equilibrium_with": ["the phases into which the crystal would decompose, in its place", "elemental Ge", "N₂ gas at 1000 K and 1 bar", "solid SnO₂ from the Materials Project"]}, "unpaired_electrons": {"0": 1, "-1": 0}, "capture_of_a_carrier": {"charge_before": -1, "captures": "hole", "zero_phonon_line_eV": 2.29, "relaxation_energy_eV": 0.94, "mean_phonon_energy_meV": 57, "huang_rhys_factor": 16.3, "classical_barrier_to_nonradiative_capture_eV": 0.49, "emission_peak_if_radiative_eV": 1.35, "emission_width_at_300_K_eV": 0.61}}, "ground_state": {"method": "r²SCAN", "program": "our DFT code", "energy_above_hull_meV_per_atom": 51, "magnetic_order": "none"}, "notes_on_the_results": {"notes": ["Charges from +1 to −1 were calculated, in a supercell of 78 atoms whose images lie 9.7 Å apart. There, at one mean-value k-point, away from Γ, VASP relaxed seven defect structures with PBEsol, and then, with r²SCAN, the best at each charge that the defect held. A relaxation stops, often at its first step in the second functional, once it is predicted to gain under 4 meV more in the first or 8 meV in the second, and that gain is counted. One that runs out of steps may have up to 50 meV left. The size correction (after Kumagai and Oba) uses a static permittivity of 11.7 to 13.8 by axis. Of two sites it is on the one that is lowest at a charge of −1, by 0.01 eV in PBEsol. Its other charges were started only there, and on another site its levels may differ.", "Aligned by the mean electrostatic potential, HSE06's valence-band top lies 0.91 eV below r²SCAN's, and its conduction-band bottom 0.23 eV above r²SCAN's, whose gap is 1.82 eV with the supercell's settings. These values leave out spin–orbit coupling, which hardly changes the ground state's gap. Unless it is said below, a deep level stays put while those edges move, so its depth changes by that edge's shift.", "At a charge of −1, it has 1 Ge at 1.81 Å and 2 Sn at 1.98 Å, where O had 1 Ge at 1.87 Å and 2 Sn at 2.03 Å. At a charge of 0, with one unpaired electron and 77% of the atoms' spin on one N, it has 1 Ge at 1.90 Å and 2 Sn at 2.08 Å, where O had 1 Ge at 1.87 Å and 2 Sn at 2.03 Å. At a charge of +1, it has 1 Ge at 1.89 Å and 2 Sn at 2.08 Å, where O had 1 Ge at 1.87 Å and 2 Sn at 2.03 Å.", "These energies put the crystal 51 meV per atom above its competing phases of other formulas, so it is taken as level with them, which narrows the chemical potentials' range or fixes them.", "At a charge of −1 the defect can capture a hole from the valence-band top, which frees 2.29 eV. The atoms then move, by 2.0 amu^½ Å in mass-weighted distance, and give 0.94 eV to phonons, so the emission peaks at 1.35 eV. Of that relaxation, 0.33 eV is the correction for the cell's size, mostly for the ions' polarisation beyond it. The motion and its forces are only those within the cell. By the forces that set off that motion, the phonons' mean energy is 57 meV, and so the Huang–Rhys factor is 16. That makes the band 0.55 eV wide at half its height in the cold, and 0.61 eV at 300 K. The two states' parabolas cross 0.49 eV up, which is the classical barrier to capture without light. Any error in HSE06's gap passes into these energies. Stiff modes rule the phonons' mean energy, so the Huang–Rhys factor is a lower bound. The hole is taken from its band's edge, though by this method it first traps itself in this crystal, by 0.30 eV, which would lower the zero-phonon line by as much. In our tests in GaN, this method's emission peaks were 0.15 to 0.9 eV too low.", "At a charge of +1, but for the move of the valence-band top to HSE06's, holes are bound hardly more deeply than in the perfect crystal, if at all, and may lie on the host. So that charge isn't counted. Whether a charge more positive than 0 is stable isn't known, since that turns on an energy that this method can't give.", "These numbers aren't settled, and are only for information. With the Fermi level at the valence-band top, the formation energy came out at 2.59 eV at a charge of +1. Counted from the valence-band top, the runs put the level (+1/0) at 0.18 eV.", "N₂ and O₂ are taken as no richer than at 1000 K and 1 bar, and all else is at 0 K. No growth is in equilibrium with so unstable a crystal. Its own atoms' chemical potentials are on average 0.05 eV higher than those that are used, and one element's may be several times that, which would shift the formation energies, but not the levels.", "Only the nearest neighbours are listed, so longer bonds may be left out. HSE06 often makes so wide a gap too narrow, by a few tenths of an eV or, in the widest, by over 2 eV, so levels may lie further from one edge or both than is given, and one just inside the true gap may be missed. The edges' error also passes into the formation energies of charged states, and of those with a shallow or localised carrier."]}, "run_times": {"this_property": ["Our DFT code, r²SCAN single point (6 atoms, 128 k-points): 4 s on 4 vCPUs (Intel Xeon 6975P-C).", "Our DFT code, HSE06 single point (6 atoms, 128 k-points): 8 s on 16 vCPUs (Intel Xeon).", "Our DFT code, r²SCAN single point with band energies (6 atoms, 432 k-points, bands at 4 k-points): 6 s on 4 vCPUs (Intel Xeon 6975P-C).", "Our DFT code, r²SCAN DFPT Γ-point phonons, permittivity and Born charges with their ground state (6 atoms, 216 k-points, further k-points of its own for the field's response): 48 s on 4 vCPUs (Intel Xeon 6975P-C).", "pydefect, finite-size charge corrections, 8 runs: 2 to 3 s each on 4 vCPUs, summing to 18 s.", "Its runs, timed or not, include those on the perfect crystal, and any on an element, but not those behind its hull of competing phases."]}}